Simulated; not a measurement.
{"formula": "TlAmSe2", "space_group": "R-3m", "property": "altermagnetism and spin splitting", "method": {"name": "r²SCAN+rVV10", "program": "dft", "known_error": "Its classing of a given order agreed with a second analysis for all 137 antiferromagnets in our tests, so it is as sure as the calculated order and structure."}, "notes": ["These values belong to the calculated collinear order, which may well not be the real one, and another order would have others.", "The values leave out spin–orbit coupling.", "The remaining notes are on the crystal's structure and ground state.", "Nearly all the compounds of Am from which the hull is built are copies of like elements' compounds, so a missing competing phase is likelier than usual.", "A partly filled 5f shell has several states in r²SCAN, and a calculation can end in one that is up to 0.1 eV per atom above the lowest, with another gap and another ranking of the magnetic orders. In our tests against measurement, r²SCAN bound trivalent americium too weakly, by about 0.8 eV for each Am atom, and tetravalent by 0.4. So it can make americium divalent where it really isn't.", "The moments on americium are the spins alone, without the orbital moment. In trivalent americium, the usual kind, the orbital moment cancels the spin, so americium may really have no moment.", "r²SCAN puts the filled 5f levels of americium too high and the empty ones too low, which can close a gap.", "r²SCAN+rVV10 can give a metal moments that are too large, or that the real one lacks, and can choose the wrong order."], "structure": {"cell": {"a": 4.266, "c": 22.515}, "sites": [["Tl", "3a", 0, 0, 0], ["Am", "3b", 0, 0, 0.5], ["Se", "6c", 0, 0, 0.2361]], "relaxed_in": "r²SCAN+rVV10", "starting_structure": "a guess, made by putting other elements into another crystal's structure, with its cell estimated from like compounds, by learned potentials and a fit to DFT's volumes"}, "values": {"is_altermagnet": false, "largest_spin_moment_within_a_sphere_μB": 6.03}, "ground_state": {"method": "r²SCAN+rVV10", "program": "dft", "energy_above_hull_meV_per_atom": 0, "magnetic_order": "antiferromagnetic"}, "notes_on_the_results": {"notes": ["In the calculated order, spins are parallel out to 7.39 Å, and opposed in all of the Am–Am pairs at 7.90 Å and in none at 8.53 Å. The real crystal's pattern can be another.", "It isn't an altermagnet, since a translation takes one spin's atoms to the other's, which makes the two spins' bands the same at every k-point. None of the orders that were searched is one."]}}